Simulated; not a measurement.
{"formula": "MoS2", "space_group": "P6_3/mmc", "property": "point defect", "of": {"defect": "I on S's site"}, "method": {"name": "DD-RSH-CAM supercell at one k-point, with the atoms relaxed from where r²SCAN+rVV10 left them after a search in PBEsol, and corrected for its size, with r²SCAN+rVV10's changes of energy in a larger supercell of 114 atoms", "program": "VASP 6.6.1, with our DFT code for the band gap and the permittivities, and pydefect 0.10.1 for the correction", "known_error": "This sort of defect wasn't checked systematically, but donors' levels deeper than 0.1 eV were 0.4 eV from measured ones on average, and anion vacancies' 0.2 eV; those tests had no larger supercell and no relaxation in the hybrid. This method failed a later check on impurities of many sorts, though it would have passed without the cases in Ge. It missed 6 of 24 measured levels, and we allowed at most a fifth. With each missed one put at a band edge, it was off by 19% of the gap on average, and a guess of mid-gap by 28%. That leaves out 82 more, which it hadn't settled or hadn't been run for. Of the 17 in hosts other than Ge it missed 3, and was off by 14%, against that guess's 25%."}, "notes": ["Charges from +1 to −3 were calculated, in a supercell of 54 atoms whose images lie 9.5 Å apart. There, at one mean-value k-point, away from Γ, VASP relaxed 15 defect structures with PBEsol, and then, with r²SCAN+rVV10, the best at each charge that the defect held. A relaxation stops, often at its first step in the second functional, once it is predicted to gain under 4 meV more in the first or 8 meV in the second, and that gain is counted. One that runs out of steps may have up to 50 meV left. The size correction (after Kumagai and Oba) uses a static permittivity of 5.8 to 14.8 by axis.", "Each charge's spin was chosen at a k-point that splits degenerate levels, and in PBEsol unless another came close there, so a higher one may be the true one. Only the nearest neighbours are listed, so longer bonds may be left out."], "caution": "Some of these results are doubtful; see the notes after them.", "structure": {"cell": {"a": 3.173, "c": 12.435}, "sites": [["Mo", "2c", "1/3", "2/3", 0.25], ["S", "4f", "1/3", "2/3", 0.6249]], "relaxed_in": "r²SCAN+rVV10", "starting_structure": "a measured one from the Crystallography Open Database"}, "values": {"host_band_gap_eV": 1.47, "stable_charges": [1, 0, -1], "transition_levels": [{"charges": "+1/0", "above_valence_band_eV": 0.95, "below_conduction_band_eV": 0.52}, {"charges": "0/-1", "above_valence_band_eV": 1.39, "below_conduction_band_eV": 0.09}], "capture_of_a_carrier": {"charge_before": 0, "captures": "hole", "zero_phonon_line_eV": 0.95, "relaxation_energy_eV": 0.11, "mean_phonon_energy_meV": 32, "huang_rhys_factor": 3.4, "classical_barrier_to_nonradiative_capture_eV": 1.64, "emission_peak_if_radiative_eV": 0.84, "emission_width_at_300_K_eV": 0.19}}, "ground_state": {"method": "r²SCAN+rVV10", "program": "our DFT code", "energy_above_hull_meV_per_atom": 0, "magnetic_order": "none"}, "notes_on_the_results": {"notes": ["VASP then relaxed the perfect cell and five of the defect's structures in DD-RSH-CAM, on the same lattice but without dispersion forces. The perfect cell's atoms moved by up to 0.02 Å, which gained 0.23 eV, and the defect's structures were given the same moves beforehand. The valence-band top is the perfect cell's highest level, moved by r²SCAN's step from its k-point to the true top. The gap of 1.47 eV is DD-RSH-CAM's by our DFT code on r²SCAN's structure, less the 0.01 eV by which relaxing narrowed it at the cell's k-point. DD-RSH-CAM's share of exact exchange falls from 100% at short range to 8% at long range, which is the inverse of the crystal's electronic permittivity, and is half way between at 0.3 Å. Where a band edge is made of d levels whose shell isn't full, DD-RSH-CAM's gap can be far too wide: by 1 to 3 eV in the monoxides from MnO to NiO (Liu et al., 2020, J. Phys.: Condens. Matter 32, 015502). In our tests it is 0.7 eV too wide in TiO₂, whose shell is empty, and in LiCoO₂, whose cobalt has no moment, it is 6.5 eV where HSE06 gives 4.2.", "With r²SCAN+rVV10, VASP also relaxed the states that are stable or nearly so in a larger supercell, of 114 atoms whose images lie 13.8 Å apart, and corrected them likewise. That changed their energies by −0.01 eV at +1, −0.03 eV at 0 and −0.04 eV at −1. DD-RSH-CAM wasn't run in that cell, and its energies at those charges are given the same changes.", "As the Fermi level rises through the gap, the defect's charge goes from +1 to 0, then −1. (+1/0) lies 0.95 eV above the valence-band top and 0.52 eV below the conduction-band bottom. (0/−1) lies 1.39 eV above the valence-band top and 0.09 eV below the conduction-band bottom.", "Counting from the valence-band top, the study from r²SCAN+rVV10's energies, in HSE06's gap of 1.5 eV, has (+1/0) at 1.04 eV; (0/−1) at 1.35 eV. That puts (+1/0) 0.43 eV and (0/−1) 0.12 eV below HSE06's conduction-band bottom.", "At a charge of +1, it has 3 Mo at 2.70 Å and 6 S at 3.24 Å, where S had 3 Mo at 2.39 Å and 6 S at 3.17 Å, and lies 0.4 Å off the site. At a charge of 0, with one unpaired electron and 71% of the atoms' spin on two Mo, it has 3 Mo at 2.72 to 2.81 Å and 7 S at 3.23 to 3.31 Å, where S had 3 Mo at 2.39 Å and 6 S at 3.17 Å, and lies 0.4 Å off the site. At a charge of −1, with two unpaired electrons and 75% of the atoms' spin on three Mo, it has 3 Mo at 2.82 to 2.86 Å and 9 S at 3.24 to 3.31 Å, where S had 3 Mo at 2.39 Å and 6 S at 3.17 Å, and lies 0.5 Å off the site.", "In DD-RSH-CAM some of the charge is in a band at a charge of −3, so that state is left out.", "The defect's own relaxation in DD-RSH-CAM gained 0.00 eV at +1, 0.03 eV at 0 and 0.03 eV at −1.", "At a charge of 0 the defect can capture a hole from the valence-band top, which frees 0.95 eV. The atoms then move, by 1.2 amu^½ Å in mass-weighted distance, and give 0.11 eV to phonons, so the emission peaks at 0.84 eV. By the forces that set off that motion, the phonons' mean energy is 32 meV, and so the Huang–Rhys factor is 3.4. That makes the band 0.14 eV wide at half its height in the cold, and 0.19 eV at 300 K. The two states' parabolas cross 1.6 eV up, which is the classical barrier to capture without light. Any error in DD-RSH-CAM's gap passes into these energies. Stiff modes rule the phonons' mean energy, so the Huang–Rhys factor is a lower bound. This hybrid's light wasn't checked against measurement.", "The level (0/−1) lies so near the conduction-band bottom that the charge −1 may not be stable.", "The functionals r²SCAN+rVV10, HSE06 and DD-RSH-CAM agree that this defect can turn positive (a donor level) or negative (an acceptor level), and that it is stable at a charge of +1, 0 and −1. A level counts here however deep it is, and needn't dope the crystal. Of the levels that can be compared, (0/−1) differs most: r²SCAN+rVV10, HSE06 and DD-RSH-CAM put it 92%, 99% and 95% of the way up their gaps, and differ by 7% of the gap. These results aren't independent: each hybrid starts from r²SCAN+rVV10's structures and spins and tries no other charge, and r²SCAN+rVV10 takes HSE06's band edges.", "The remaining notes are on the crystal's structure and ground state.", "At its size, the gap in r²SCAN+rVV10 is typically 20 to 40% too narrow, by our tests, and can be under half the real one."]}, "run_times": {"this_property": ["Our DFT code, r²SCAN DFPT permittivity and Born charges with their ground state (6 atoms, 243 k-points, further k-points of its own for the field's response): 32 s on 4 vCPUs (Intel Xeon).", "Our DFT code, RPA@r²SCAN dielectric matrix at one q-point with its ground state (6 atoms, 9 k-points, 973 empty bands, 150 eV screening cutoff): 5 s on 16 vCPUs (AMD EPYC).", "Our DFT code, DD-RSH-CAM single point (6 atoms, 243 k-points): 16 s on 16 vCPUs (AMD EPYC).", "Our DFT code, DD-RSH-CAM's screened stand-in single point with band energies (6 atoms, 243 k-points, bands at 4 k-points): 43 s on 16 vCPUs (AMD EPYC).", "Our DFT code, r²SCAN single point, 2 runs (6 atoms): 4 s (98 k-points) and 9 s (432 k-points) on 4 vCPUs (Intel Xeon).", "Our DFT code, r²SCAN single point with band energies, 4 runs (6 atoms): from 7 s (98 k-points, bands at 8 k-points) to 11 s (98 k-points, bands at 79 k-points) on 4 vCPUs (Intel Xeon), summing to 34 s.", "Our DFT code, HSE06 single point with band energies (6 atoms, 243 k-points, bands at 4 k-points): 47 s on 16 vCPUs (Intel Xeon).", "Our DFT code, r²SCAN DFPT Γ-point phonons, permittivity and Born charges with their ground state (6 atoms, 243 k-points, further k-points of its own for the field's response): 12 s on 16 vCPUs (Intel Xeon).", "pydefect, finite-size charge corrections, 29 runs: 2 to 4 s each on 4 vCPUs (AMD EPYC), summing to 79 s.", "Its runs, timed or not, include those on the perfect crystal, and the semilocal search for the defect's structures."]}}